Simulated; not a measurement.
{"material": "amorphous Ga₅₀In₅₀ oxide", "family": "amorphous oxide semiconductors", "design": {"base": "In", "second": "Ga", "second_percent": 50, "third": null, "third_percent": 0, "fourth": null, "fourth_percent": 0}, "nominal_atomic_percent": {"Ga": 20.0, "In": 20.0, "O": 60.0}, "method": "One cell of this glass, which learned potentials quenched from the melt and DFT then relaxed. One cell's values scatter about the glass's. Springs kept the hot anions from pairing. So fast a quench leaves more disorder than a real glass has, and the composition may really crystallise or unmix. VASP then calculated the cells in r²SCAN+rVV10 at one k-point, without spin. A cell counts as relaxed if no force is over 0.15 eV/Å. A learned potential proposes how the ions follow a strain or a field, and directions in which it slides are pinned. That can leave one cell's modulus a fifth too high. The moduli are Voigt's averages, an upper bound. Neighbours are counted within 1.32 times the cation's usual distance to its three nearest anions, and their means are over the cations. The mean bond length averages each kind of bond's median. The formation energy is from the elements' crystals and molecules, whose runs had their own cutoff and k-meshes, with no correction. The electrons' responses are plain r²SCAN's. The spectrum is of independent electrons on a finer mesh, with the empty bands raised by HSE06's shift. Tauc's line is fitted where α is 30,000 to 200,000 per cm, and no gap is given where it ends well below the cells' lowest transitions. The index is at 633 nm, from ε∞ in a finite field, with that spectrum's dispersion.", "check_against_measurements": {"summary": "Against measurements on dense films and bulk glasses of oxides and oxynitrides, this method's mean error, and its root-mean-square error in a change, were: density 1% low and 5% (45 cases); Young's modulus 18% low and 21% (29 cases); index 1% high and 3% (34 cases); dielectric constant κ 3% low and 37% (76 cases); Tauc gap 13% low and 23% (31 cases, and 1 with no value). Over amorphous materials of all sorts, they were 1% high and 2% for 50 bond lengths, and 1% high and 13% for 53 coordination numbers. No formation energy or thermal conductivity was compared.", "properties": {"density": {"bar": "met", "least_change_taken_as_resolved": "12%"}, "Young's modulus": {"bar": "missed, with an error in a change of 21% (23% among films), against a bar of 11% and 64% for predicting no change", "least_change_taken_as_resolved": "26%"}, "refractive index": {"bar": "missed, with an error in a change of 4.1% among films, against a bar of 3.5% and 19% for predicting no change", "least_change_taken_as_resolved": "7%"}, "dielectric constant κ": {"bar": "missed, with an error in a change of 37% (45% among films), against a bar of 15% and 90% for predicting no change", "least_change_taken_as_resolved": "57%"}, "mean bond length": {"bar": "missed, with an error in a change of 2.7% among films, against a bar of 2% and 22% for predicting no change", "least_change_taken_as_resolved": "4%"}, "mean coordination number": {"bar": "missed, with an error in a change of 13% (15% among films), against a bar of 10% and 69% for predicting no change", "least_change_taken_as_resolved": "17%"}}}, "atoms_in_the_cell": {"Ga": 20, "In": 20, "O": 60}, "density_g_per_cm3": 6.081, "youngs_modulus_gpa": 101.419, "mean_coordination": 5.025, "mean_bond_length_angstrom": 2.033, "formation_energy_ev_per_atom": -1.881, "static_dielectric_constant": 14.578, "bulk_modulus_gpa": 97.716, "shear_modulus_gpa": 38.213, "hse06_gap_between_levels_at_gamma_ev": 2.67, "failures": [], "structure_from_the_learned_potential": {"cubic_cell_side_angstrom": 10.853, "positions_angstrom": {"Ga": [[3.092, 2.519, 0.482], [5.148, 3.634, 5.995], [8.436, 4.246, 1.33], [5.518, 4.555, 0.591], [7.455, 1.48, 0.832], [7.984, 3.51, 9.109], [6.206, 0.67, 8.632], [3.581, 4.439, 3.058], [7.27, 8.523, 8.718], [10.552, 8.619, 2.816], [5.912, 5.586, 8.748], [0.869, 3.373, 2.578], [10.39, 0.58, 1.334], [4.383, 9.971, 3.369], [2.556, 7.08, 3.364], [3.012, 1.695, 4.776], [0.133, 3.418, 6.924], [4.243, 6.763, 6.401], [1.676, 9.533, 5.131], [0.19, 0.219, 8.816]], "In": [[6.361, 6.738, 3.296], [6.15, 2.181, 3.567], [10.021, 8.871, 6.699], [8.403, 7.548, 0.761], [6.05, 9.153, 5.992], [4.435, 7.51, 0.798], [0.071, 3.066, 10.043], [8.077, 1.358, 6.367], [10.072, 5.666, 3.992], [7.592, 10.087, 2.923], [7.774, 6.338, 6.321], [4.946, 10.634, 0.084], [3.044, 9.003, 8.239], [10.457, 0.86, 4.532], [1.304, 6.23, 6.428], [2.759, 5.147, 9.111], [3.036, 1.861, 8.144], [0.785, 6.067, 1.058], [9.695, 6.046, 9.023], [2.097, 9.601, 0.546]], "O": [[8.776, 7.918, 9.544], [4.935, 3.922, 4.164], [6.179, 0.559, 2.105], [2.877, 8.933, 3.919], [8.766, 2.914, 10.768], [5.894, 7.356, 8.366], [7.614, 2.771, 2.184], [9.746, 10.662, 7.619], [4.118, 8.704, 6.495], [2.313, 7.544, 1.397], [6.697, 2.752, 5.537], [0.956, 1.882, 8.235], [4.879, 5.0, 7.231], [7.904, 8.423, 6.833], [5.957, 9.115, 3.922], [8.341, 0.48, 4.44], [1.394, 3.233, 0.785], [8.643, 0.074, 1.223], [7.465, 2.032, 8.227], [1.396, 9.788, 9.329], [1.879, 5.16, 2.644], [8.102, 5.924, 4.343], [2.402, 2.895, 3.542], [4.453, 0.781, 4.13], [10.696, 1.808, 2.706], [6.073, 1.484, 10.447], [1.32, 8.61, 6.669], [0.782, 5.407, 9.953], [8.911, 5.587, 0.081], [6.454, 7.898, 1.399], [0.595, 7.239, 3.758], [6.799, 5.221, 1.747], [3.371, 3.232, 9.641], [10.786, 1.01, 10.477], [1.676, 0.54, 5.282], [3.791, 8.869, 10.166], [6.539, 0.041, 6.885], [9.833, 3.869, 8.446], [5.895, 6.889, 5.453], [6.628, 9.956, 9.609], [3.7, 2.493, 6.3], [4.278, 0.308, 8.582], [2.913, 6.806, 7.883], [0.604, 10.068, 1.981], [10.181, 4.561, 2.226], [10.094, 6.761, 7.034], [4.305, 6.322, 2.716], [3.053, 0.736, 0.443], [9.961, 2.225, 5.985], [0.194, 4.659, 5.427], [7.724, 5.25, 8.052], [2.942, 6.286, 5.101], [4.477, 5.783, 10.394], [10.452, 7.713, 1.12], [4.3, 3.513, 1.509], [8.699, 8.356, 2.884], [1.629, 4.375, 7.494], [6.391, 4.187, 9.873], [4.129, 9.505, 1.66], [10.652, 9.587, 4.645]]}}, "structure_relaxed_by_dft": {"cubic_cell_side_angstrom": 10.829, "positions_angstrom": {"Ga": [[3.079, 2.508, 0.492], [5.153, 3.631, 6.011], [8.43, 4.251, 1.329], [5.516, 4.537, 0.617], [7.425, 1.485, 0.828], [7.977, 3.51, 9.087], [6.187, 0.675, 8.628], [3.588, 4.427, 3.082], [7.275, 8.535, 8.673], [10.53, 8.613, 2.812], [5.886, 5.594, 8.772], [0.865, 3.398, 2.605], [10.364, 0.604, 1.328], [4.372, 9.949, 3.366], [2.556, 7.059, 3.339], [3.02, 1.688, 4.788], [0.139, 3.4, 6.886], [4.224, 6.747, 6.392], [1.673, 9.511, 5.128], [0.165, 0.208, 8.779]], "In": [[6.363, 6.759, 3.287], [6.21, 2.135, 3.627], [9.983, 8.831, 6.652], [8.395, 7.551, 0.727], [6.018, 9.13, 5.969], [4.428, 7.493, 0.795], [0.087, 3.067, 10.01], [8.083, 1.313, 6.385], [10.03, 5.679, 4.006], [7.558, 10.029, 2.889], [7.73, 6.299, 6.312], [4.939, 10.598, 0.106], [3.045, 8.984, 8.224], [10.418, 0.861, 4.498], [1.303, 6.2, 6.381], [2.759, 5.134, 9.079], [3.018, 1.828, 8.138], [0.754, 6.061, 1.049], [9.699, 6.032, 8.974], [2.069, 9.569, 0.542]], "O": [[8.791, 7.909, 9.482], [4.956, 3.898, 4.173], [6.149, 0.55, 2.105], [2.862, 8.907, 3.901], [8.766, 2.909, 10.754], [5.881, 7.368, 8.349], [7.566, 2.791, 2.176], [9.688, 10.63, 7.572], [4.08, 8.702, 6.457], [2.298, 7.521, 1.382], [6.721, 2.754, 5.588], [0.939, 1.87, 8.187], [4.861, 4.996, 7.253], [7.885, 8.393, 6.787], [5.943, 9.055, 3.901], [8.269, 0.507, 4.392], [1.38, 3.229, 0.8], [8.621, 0.067, 1.217], [7.481, 1.999, 8.24], [1.369, 9.74, 9.296], [1.888, 5.164, 2.641], [8.061, 5.884, 4.339], [2.407, 2.881, 3.547], [4.481, 0.758, 4.184], [10.64, 1.844, 2.699], [6.021, 1.497, 10.43], [1.293, 8.568, 6.653], [0.789, 5.396, 9.925], [8.932, 5.595, 0.071], [6.455, 7.943, 1.371], [0.594, 7.23, 3.755], [6.813, 5.268, 1.728], [3.34, 3.218, 9.62], [10.769, 1.009, 10.44], [1.661, 0.544, 5.277], [3.782, 8.844, 10.142], [6.531, 0.014, 6.888], [9.816, 3.862, 8.41], [5.873, 6.867, 5.446], [6.641, 9.945, 9.616], [3.697, 2.494, 6.315], [4.263, 0.276, 8.553], [2.9, 6.8, 7.867], [0.614, 10.082, 2.009], [10.155, 4.59, 2.227], [10.054, 6.705, 6.956], [4.321, 6.312, 2.702], [3.028, 0.719, 0.426], [9.926, 2.213, 5.952], [0.236, 4.601, 5.35], [7.7, 5.251, 8.059], [2.948, 6.246, 5.074], [4.48, 5.769, 10.362], [10.444, 7.753, 1.088], [4.286, 3.505, 1.519], [8.676, 8.296, 2.9], [1.626, 4.371, 7.471], [6.388, 4.165, 9.875], [4.101, 9.474, 1.662], [10.605, 9.573, 4.631]]}}, "run_times": ["melt and quench on the learned potential PET-MAD-S 1.6 (with VASP's single points, to correct its pressure), 6 runs (100 atoms): 2,071 to 4,594 s each on 16 vCPUs (AMD EPYC, Intel Xeon).", "r²SCAN+rVV10 relaxation in VASP, 6 runs (100 atoms): 2,910 to 10,028 s each on 16 vCPUs (AMD EPYC).", "r²SCAN response to a field in VASP, 4 runs (100 atoms): 2,251 to 3,673 s each on 16 vCPUs (AMD EPYC).", "r²SCAN+rVV10 force constants in VASP, 4 runs (100 atoms): 1,287 to 2,218 s each on 16 vCPUs (AMD EPYC).", "r²SCAN+rVV10 elastic constants in VASP, 6 runs (100 atoms): 2,018 to 4,348 s each on 16 vCPUs (AMD EPYC).", "HSE06 levels in VASP, 4 runs (100 atoms): 145 to 327 s each on 16 vCPUs (AMD EPYC).", "r²SCAN optical spectrum in VASP, 4 runs (100 atoms): 1,537 to 2,785 s each on 16 vCPUs (AMD EPYC)."]}